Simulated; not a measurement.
{"formula": "Bi6O7Cl3F", "space_group": "Pnma", "property": "orbital make-up of the electronic states", "method": {"name": "r²SCAN, with Löwdin's projections of the states", "program": "our DFT code", "known_error": "In our tests on 61 crystals, our DFT code and VASP agreed within 0.05 eV on a centre and 1 point on a share nine times in ten, but another choice of orbitals often changes a share by 10 to 60% of itself, and typically moves a centre by 0.1 eV, or by 0.3 for an early metal's d and 0.7 for a metal's p."}, "notes": ["Our DFT code projects the states on free atoms' orbitals, made orthogonal by Löwdin's method, and our own script averages over energy, so counts and shares are approximate.", "A shell's centre is the mean energy of the middle 80% of its filled states, over all its element's atoms, and its marks are the means around their 10% and 90% points. Its count includes its share of the bonds, so a formally empty shell has one too.", "What a shell has below the lowest energy that is counted, as in the 2s bands of N, O and F, is left out, so its count can be short.", "Energies are from the valence-band top, and states are counted down to −12 eV, or −17 for Bi 6s. A shell may have gaps between its marks, so its centre is a mean and needn't be a level. Weight in a distant band can pull a mark far out, and the centre too.", "The shares of the highest filled and the lowest empty state are means over any states that are degenerate with them. Those within 0.3 eV can differ, since a flatter band nearby can outweigh that state.", "The rest of the states lies in shells that aren't named, such as most elements' outer s, or in no orbital, as between the atoms.", "These states are calculated without spin–orbit coupling, which would split Bi 6p.", "The remaining notes are on the crystal's structure and ground state.", "With spin–orbit coupling a gap in r²SCAN is usually too narrow, so it needn't be nearer the real one than the gap without."], "caution": "The crystal's structure or ground state is in some doubt; see the notes after the results.", "structure": {"cell": {"a": 20.446, "b": 3.83, "c": 15.466}, "sites": [["Bi", "4c", 0.0557, 0.25, 0.0621], ["Bi", "4c", 0.0788, 0.25, 0.7716], ["Bi", "4c", 0.0985, 0.25, 0.3429], ["Bi", "4c", 0.2581, 0.25, 0.9109], ["Bi", "4c", 0.2701, 0.25, 0.213], ["Bi", "4c", 0.4374, 0.25, 0.0618], ["O", "4c", 0.0308, 0.25, 0.6487], ["O", "4c", 0.0426, 0.25, 0.464], ["O", "4c", 0.2133, 0.25, 0.344], ["O", "4c", 0.2055, 0.25, 0.7822], ["O", "4c", 0.367, 0.25, 0.9026], ["O", "4c", 0.3775, 0.25, 0.2153], ["O", "4c", 0.5003, 0.25, 0.5605], ["Cl", "4c", 0.1945, 0.25, 0.5614], ["Cl", "4c", 0.357, 0.25, 0.6859], ["Cl", "4c", 0.3626, 0.25, 0.4414], ["F", "4c", 0.0033, 0.25, 0.1961]], "relaxed_in": "r²SCAN", "starting_structure": "a measured one from the Crystallography Open Database"}, "values": {"filled_shells": {"Bi 6s": {"electrons_per_atom": 1.8, "centre_eV": -8.07, "lower_mark_eV": -9.9, "upper_mark_eV": -0.9}, "Bi 6p": {"electrons_per_atom": 1.3, "centre_eV": -3.3, "lower_mark_eV": -4.8, "upper_mark_eV": -1.2}, "O 2p": {"electrons_per_atom": 5.0, "centre_eV": -2.3, "lower_mark_eV": -5.8, "upper_mark_eV": -0.6}, "Cl 3p": {"electrons_per_atom": 5.6, "centre_eV": -1.8, "lower_mark_eV": -3.6, "upper_mark_eV": -0.8}, "F 2p": {"electrons_per_atom": 5.6, "centre_eV": -3.63, "lower_mark_eV": -4.9, "upper_mark_eV": -1.9}}, "shares_within_0.3_eV_of_the_valence_band_top_percent": {"O 2p": 63, "Bi 6s": 17, "Cl 3p": 12, "Bi 6p": 5, "F 2p": 1, "the rest": 2}, "shares_within_0.3_eV_of_the_conduction_band_bottom_percent": {"Bi 6p": 74, "O 2p": 8, "Bi 6s": 3, "Cl 3p": 1, "F 2p": 1, "the rest": 13}, "shares_of_the_highest_filled_state_percent": {"O 2p": 58, "Bi 6s": 19, "Cl 3p": 16, "Bi 6p": 6, "F 2p": 1, "the rest": 1}, "shares_of_the_lowest_empty_state_percent": {"Bi 6p": 75, "O 2p": 7, "Bi 6s": 4, "Cl 3p": 1, "F 2p": 1, "the rest": 12}}, "ground_state": {"method": "r²SCAN", "program": "our DFT code", "energy_above_hull_meV_per_atom": 0, "magnetic_order": "none"}, "notes_on_the_results": {"notes": ["The remaining notes are on the crystal's structure and ground state.", "The ground state's band edges weren't searched for again with spin–orbit coupling, so its gap with that may be too wide.", "Without spin–orbit coupling, a wide gap in r²SCAN of an oxide of Bi is typically within about 10% of the measured edge of absorption."]}, "run_times": {"this_property": ["Our DFT code, r²SCAN single point with density of states (68 atoms, 63 k-points, 180-point k-mesh for the density of states): 13 min on 16 vCPUs (Intel Xeon)."]}}